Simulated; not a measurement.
{"formula": "EuIn4", "space_group": "C2/m", "property": "electric field gradients and quadrupole couplings", "method": {"name": "r²SCAN", "program": "dft", "known_error": "In our tests on 74 crystals, none a known magnet or with a U, 83 quadrupole couplings lay typically 10% from the measured ones, but small ones can be far off, and in four salts with nearly degenerate d orbitals Fe's Mössbauer splittings were mostly 1.6 to 3 times too large."}, "notes": ["The gradients are for atoms at rest. Vzz is the tensor's principal value of largest size. A coupling is the size of eQVzz/h, for the isotope's tabulated quadrupole moment Q (Stone, IAEA, INDC(NDS)-0833, 2021). A site's number counts its element's sites in the structure's order.", "Spin–orbit coupling is left out, which can move the gradients at and beside Eu and In. In our tests it moved some heavy elements' by next to nothing, and Bi's in Bi₂Se₃ by over half.", "We haven't compared a gradient at Eu with measurement, so the known error doesn't cover it.", "The gradients are those of the magnetic state, whose order, uneven filling of the orbitals or slight distortion can give a site a gradient or an asymmetry that the structure's symmetry forbids. Where it makes a site's atoms differ, the largest is given. An NQR line leaves out the hyperfine field of that order, which would split it.", "The remaining notes are on the crystal's structure and ground state.", "r²SCAN puts Eu's filled 4f levels too high, which narrows the gap of a compound of divalent Eu or closes it, and its volume can be 5% too small.", "r²SCAN can choose the wrong magnetic order in a metal."], "caution": "Some of these results are doubtful; see the notes after them.", "values": {"sites": {"Eu": {"Vzz_1e21_V_per_m2": 4.15, "asymmetry": 0.56, "isotope": "151Eu", "quadrupole_coupling_size_MHz": 90.6, "highest_NQR_line_MHz": 25.8}, "In1": {"Vzz_1e21_V_per_m2": 11.4, "asymmetry": 0.81, "Vzz_axis": "at 84° to its shortest bond (to In)", "isotope": "115In", "quadrupole_coupling_size_MHz": 213, "highest_NQR_line_MHz": 33.5}, "In2": {"Vzz_1e21_V_per_m2": 10.3, "asymmetry": 0.95, "Vzz_axis": "at 62° to its shortest bond (to In)", "isotope": "115In", "quadrupole_coupling_size_MHz": 192, "highest_NQR_line_MHz": 29.5}, "In3": {"Vzz_1e21_V_per_m2": -3.0, "asymmetry": 0.71, "Vzz_axis": "along b", "isotope": "115In", "quadrupole_coupling_size_MHz": 56.0, "highest_NQR_line_MHz": 8.95}, "In4": {"Vzz_1e21_V_per_m2": -8.93, "asymmetry": 0.47, "Vzz_axis": "at 15° to its shortest bond (to In)", "isotope": "115In", "quadrupole_coupling_size_MHz": 167, "highest_NQR_line_MHz": 27.3}}}, "structure": {"cell": {"a": 12.458, "b": 4.905, "c": 9.81, "beta": 111.87}, "sites": [["Eu", "4i", 0.1452, 0, 0.1967], ["In", "4i", 0.1727, 0, 0.8547], ["In", "4i", 0.177, 0, 0.5549], ["In", "4i", 0.4264, 0, 0.0846], ["In", "4i", 0.4393, 0, 0.599]], "relaxed_in": "r²SCAN", "starting_structure": "a measured one from the Crystallography Open Database"}, "ground_state": {"method": "r²SCAN", "program": "dft", "energy_above_hull_meV_per_atom": 0, "magnetic_order": "ferromagnetic", "kind_of_order_is_decided_in_this_method": false}, "notes_on_the_results": {"notes": ["By Löwdin's projections, In1's p orbital along the axis of Vzz holds 0.54 electrons, and the two across it 0.70 each on average; In2's p orbital along the axis of Vzz holds 0.53 electrons, and the two across it 0.69 each on average; In4's p orbital along the axis of Vzz holds 0.75 electrons, and the two across it 0.63 each on average. These counts move charge from anions to cations, so they compare only between sites with like neighbours, and to about 0.03 electron. In our tests an imbalance of under 0.2 electron followed the gradient poorly.", "At Eu, a coarser mesh of k-points may change the gradient by up to a quarter, or by 0.04 × 10²¹ V/m² where it is small.", "Where the asymmetry is near 1, Vzz's sign and axis say little.", "The remaining notes are on the crystal's structure and ground state.", "Learned potentials relaxed some other structures of this formula and put them higher, and DFT didn't calculate them, so one may still be lower.", "The magnetic order is undecided, since the lowest states are too close to rank with confidence."]}, "run_times": {"this_property": ["r²SCAN single point with electric field gradients, 2 runs (10 atoms, spin-polarised): 2.0 min (735 k-points) and 3.1 min (1,512 k-points) on 16 vCPUs (AMD EPYC).", "r²SCAN single point (10 atoms, 384 k-points, spin-polarised): 1.7 min on 16 vCPUs (AMD EPYC).", "Together these used 1.8 vCPU-hours."]}}